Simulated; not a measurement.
{"formula": "Nb2FeRuSb2", "space_group": "Pm", "property": "electric field gradients and quadrupole couplings", "method": {"name": "r²SCAN", "program": "dft", "known_error": "In our tests on 74 crystals, 83 quadrupole couplings of various elements lay typically 10% from the measured ones, and within 25% four times in five, though small ones can be far off."}, "notes": ["The gradients are for atoms at rest. Vzz is the tensor's principal value of largest size. A coupling is the size of eQVzz/h, for the isotope's tabulated quadrupole moment Q (Stone, IAEA, INDC(NDS)-0833, 2021). A site's number counts its element's sites in the structure's order.", "Spin–orbit coupling is left out, which can move the gradients at and beside Sb. In our tests it moved some heavy elements' by next to nothing, and Bi's in Bi₂Se₃ by over half.", "The remaining notes are on the crystal's structure and ground state.", "r²SCAN puts the magnetic metals Cr, Fe and Co too low in energy beside many of their compounds, so one that has been made can seem unstable, most of all where that element is among its competing phases."], "caution": "Some of these results are doubtful; see the notes after them.", "values": {"sites": {"Nb1": {"Vzz_1e21_V_per_m2": -0.36, "asymmetry": 0.42, "isotope": "93Nb", "quadrupole_coupling_size_MHz": 2.76, "highest_NQR_line_MHz": 0.453}, "Nb2": {"Vzz_1e21_V_per_m2": 0.39, "asymmetry": 0.52, "isotope": "93Nb", "quadrupole_coupling_size_MHz": 3.04, "highest_NQR_line_MHz": 0.496}, "Nb3": {"Vzz_1e21_V_per_m2": -0.59, "asymmetry": 0.79, "isotope": "93Nb", "quadrupole_coupling_size_MHz": 4.57, "highest_NQR_line_MHz": 0.721}, "Nb4": {"Vzz_1e21_V_per_m2": 0.36, "asymmetry": 0.36, "isotope": "93Nb", "quadrupole_coupling_size_MHz": 2.82, "highest_NQR_line_MHz": 0.465}, "Nb5": {"Vzz_1e21_V_per_m2": 0.36, "asymmetry": 0.56, "isotope": "93Nb", "quadrupole_coupling_size_MHz": 2.81, "highest_NQR_line_MHz": 0.457}, "Nb6": {"Vzz_1e21_V_per_m2": 0.49, "asymmetry": 0.26, "isotope": "93Nb", "quadrupole_coupling_size_MHz": 3.8, "highest_NQR_line_MHz": 0.629}, "Nb7": {"Vzz_1e21_V_per_m2": 0.4, "asymmetry": 0.08, "isotope": "93Nb", "quadrupole_coupling_size_MHz": 3.09, "highest_NQR_line_MHz": 0.515}, "Nb8": {"Vzz_1e21_V_per_m2": -0.29, "asymmetry": 0.64, "isotope": "93Nb", "quadrupole_coupling_size_MHz": 2.22, "highest_NQR_line_MHz": 0.358}, "Fe1": {"Vzz_1e21_V_per_m2": -0.28, "asymmetry": 0.12}, "Fe2": {"Vzz_1e21_V_per_m2": -1.14, "asymmetry": 0.24}, "Fe3": {"Vzz_1e21_V_per_m2": -0.179, "asymmetry": 0.13}, "Fe4": {"Vzz_1e21_V_per_m2": -1.07, "asymmetry": 0.08}, "Ru1": {"Vzz_1e21_V_per_m2": 0.97, "asymmetry": 0.31, "isotope": "101Ru", "quadrupole_coupling_size_MHz": 10.8, "highest_NQR_line_MHz": 3.17}, "Ru2": {"Vzz_1e21_V_per_m2": -0.37, "asymmetry": 0.55, "isotope": "101Ru", "quadrupole_coupling_size_MHz": 4.09, "highest_NQR_line_MHz": 1.17}, "Ru3": {"Vzz_1e21_V_per_m2": -0.2, "asymmetry": 0.8, "isotope": "101Ru", "quadrupole_coupling_size_MHz": 2.26, "highest_NQR_line_MHz": 0.617}, "Ru4": {"Vzz_1e21_V_per_m2": 1.1, "asymmetry": 0.25, "isotope": "101Ru", "quadrupole_coupling_size_MHz": 12.2, "highest_NQR_line_MHz": 3.62}, "Sb1": {"Vzz_1e21_V_per_m2": 2.48, "asymmetry": 0.02, "Vzz_axis": "towards a neighbouring Fe", "isotope": "121Sb", "quadrupole_coupling_size_MHz": 32.6, "highest_NQR_line_MHz": 9.77}, "Sb2": {"Vzz_1e21_V_per_m2": -1.72, "asymmetry": 0.52, "Vzz_axis": "towards a neighbouring Ru", "isotope": "121Sb", "quadrupole_coupling_size_MHz": 22.5, "highest_NQR_line_MHz": 6.45}, "Sb3": {"Vzz_1e21_V_per_m2": 1.15, "asymmetry": 0.37, "Vzz_axis": "at 83° to its shortest bond (to Fe)", "isotope": "121Sb", "quadrupole_coupling_size_MHz": 15.1, "highest_NQR_line_MHz": 4.43}, "Sb4": {"Vzz_1e21_V_per_m2": 1.51, "asymmetry": 0.23, "Vzz_axis": "at 48° to its shortest bond (to Fe)", "isotope": "121Sb", "quadrupole_coupling_size_MHz": 19.8, "highest_NQR_line_MHz": 5.88}, "Sb5": {"Vzz_1e21_V_per_m2": 1.52, "asymmetry": 0.7, "Vzz_axis": "along b", "isotope": "121Sb", "quadrupole_coupling_size_MHz": 20.0, "highest_NQR_line_MHz": 5.56}, "Sb6": {"Vzz_1e21_V_per_m2": -1.59, "asymmetry": 0.47, "Vzz_axis": "at 83° to its shortest bond (to Fe)", "isotope": "121Sb", "quadrupole_coupling_size_MHz": 20.9, "highest_NQR_line_MHz": 6.02}, "Sb7": {"Vzz_1e21_V_per_m2": 1.47, "asymmetry": 0.32, "Vzz_axis": "towards a neighbouring Ru", "isotope": "121Sb", "quadrupole_coupling_size_MHz": 19.3, "highest_NQR_line_MHz": 5.67}, "Sb8": {"Vzz_1e21_V_per_m2": -0.85, "asymmetry": 0.48, "Vzz_axis": "at 66° to its shortest bond (to Fe)", "isotope": "121Sb", "quadrupole_coupling_size_MHz": 11.2, "highest_NQR_line_MHz": 3.23}}}, "structure": {"cell": {"a": 7.414, "b": 4.271, "c": 14.187, "beta": 99.87}, "sites": [["Nb", "1a", 0, 0, 0], ["Nb", "1a", 0.2429, 0, 0.7509], ["Nb", "1a", 0.4916, 0, 0.5025], ["Nb", "1a", 0.7459, 0, 0.2431], ["Nb", "1b", 0.0042, 0.5, 0.5035], ["Nb", "1b", 0.2452, 0.5, 0.2435], ["Nb", "1b", 0.4999, 0.5, 0.0033], ["Nb", "1b", 0.757, 0.5, 0.7548], ["Fe", "1a", 0.1857, 0, 0.5649], ["Fe", "1a", 0.6863, 0, 0.0624], ["Fe", "1a", 0.9395, 0, 0.8155], ["Fe", "1b", 0.1859, 0.5, 0.061], ["Ru", "1a", 0.4324, 0, 0.3092], ["Ru", "1b", 0.4364, 0.5, 0.8149], ["Ru", "1b", 0.6864, 0.5, 0.5661], ["Ru", "1b", 0.9355, 0.5, 0.3096], ["Sb", "1a", 0.1233, 0, 0.3799], ["Sb", "1a", 0.3708, 0, 0.1189], ["Sb", "1a", 0.6331, 0, 0.879], ["Sb", "1a", 0.8816, 0, 0.6299], ["Sb", "1b", 0.1191, 0.5, 0.878], ["Sb", "1b", 0.3658, 0.5, 0.6254], ["Sb", "1b", 0.6234, 0.5, 0.3759], ["Sb", "1b", 0.8724, 0.5, 0.1187]], "relaxed_in": "r²SCAN", "starting_structure": "a calculated one from the Open Quantum Materials Database"}, "ground_state": {"method": "r²SCAN", "program": "dft", "energy_above_hull_meV_per_atom": 15, "magnetic_order": "none"}, "notes_on_the_results": {"notes": ["By Löwdin's projections, Sb1's p orbital along the axis of Vzz holds 1.17 electrons, and the two across it 1.18 each on average; Sb2's p orbital along the axis of Vzz holds 1.20 electrons, and the two across it 1.20 each on average; Sb6's p orbital along the axis of Vzz holds 1.19 electrons, and the two across it 1.19 each on average. These counts move charge from anions to cations, so they compare only between sites with like neighbours, and to about 0.03 electron. In our tests an imbalance of under 0.2 electron followed the gradient poorly.", "Where the asymmetry is near 1, Vzz's sign and axis say little.", "The remaining notes are on the crystal's structure and ground state.", "Without spin–orbit coupling, a narrow gap in r²SCAN of a compound of Sb, Te, Hg or Tl can be too wide as well as too narrow."]}, "run_times": {"this_property": ["r²SCAN single point with electric field gradients (24 atoms, 100 k-points): 57 s on 16 vCPUs (AMD EPYC).", "r²SCAN single point (24 atoms, 100 k-points): 70 s on 16 vCPUs (AMD EPYC).", "Together these used 34 vCPU-minutes."]}}